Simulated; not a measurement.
{"formula": "NdPdSb2", "space_group": "P4/nmm", "property": "plasma frequency and Fermi velocity", "method": {"name": "r²SCAN", "program": "Our DFT code and BoltzTraP2 26.3.1", "known_error": "In our tests on 28 metals, its plasma frequencies missed the measured ones by 13% in the median and were mostly too high, most of all in the magnets Fe and FeSn, at 1.7 and 2.6 times the measured."}, "notes": ["BoltzTraP2 interpolated the bands from 1680 irreducible k-points. The sums over the Fermi surface are at 300 K, without spin–orbit coupling. The plasma frequency is Drude's, unscreened. All electrons are taken to have one mean free path λ, which isn't calculated. Correlations that make electrons heavier are left out.", "The remaining notes are on the crystal's structure and ground state.", "Nd is calculated as trivalent, with its 4f electrons held in the core, so their moment and levels are left out. Its PAW file is pslibrary's, regenerated with an added f projector that was set by agreement with VASP.", "The ground state's values with spin–orbit coupling are our DFT code's without it, plus the changes that VASP finds in r²SCAN, since our DFT code can't add it with our PAW files that hold 4f electrons in the core."], "structure": {"origin_choice": 2, "cell": {"a": 4.476, "c": 9.943}, "sites": [["Nd", "2c", 0.25, 0.25, 0.2495], ["Pd", "2a", 0.75, 0.25, 0], ["Sb", "2b", 0.75, 0.25, 0.5], ["Sb", "2c", 0.25, 0.25, 0.8507]], "relaxed_in": "r²SCAN", "starting_structure": "a calculated one from the Materials Project"}, "values": {"plasma_frequency_eV": 3.93, "rms_fermi_velocity_1e5_m_per_s": 4.88, "resistivity_times_mean_free_path_1e-16_ohm_m2": 17.8, "lowest_plasma_frequency_eV": 2.33, "highest_plasma_frequency_eV": 4.52, "resistivity_times_mean_free_path_along_best_axis_1e-16_ohm_m2": 13.7, "resistivity_times_mean_free_path_along_worst_axis_1e-16_ohm_m2": 44.1}, "ground_state": {"method": "r²SCAN", "program": "our DFT code", "energy_above_hull_meV_per_atom": 18, "magnetic_order_without_4f_moments": "none"}, "notes_on_the_results": {"notes": ["The plasma frequency is 4.52 eV in the ab plane and 2.33 along c, with a root mean square of 3.93. On their own k-mesh, these sums have 0.62 states per eV and atom at the Fermi level.", "The resistivity times λ is 13.7 × 10⁻¹⁶ Ω m² in the ab plane and 44.1 along c, with a harmonic mean of 17.8."]}, "run_times": {"this_property": ["Our DFT code, r²SCAN single point with band energies, 2 runs (8 atoms, 256 k-points): 24 s (bands at 50 k-points) and 32 s (bands at 115 k-points) on 4 vCPUs (AMD EPYC).", "Our DFT code, r²SCAN single point with band energies, 7 runs (8 atoms, 256 k-points): from 12 s (bands at 270 k-points) to 42 s (bands at 1,680 k-points) on 16 vCPUs (AMD EPYC), summing to 2.3 min.", "BoltzTraP2, band interpolation and Boltzmann transport, 5 runs (8 atoms): from 6 s (5 bands, 50 irreducible k-points) to 29 s (6 bands, 1,680 irreducible k-points) on 4 vCPUs (AMD EPYC), summing to 57 s.", "Together these used 44 vCPU-minutes."]}}